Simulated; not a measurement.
{"title": "HCl breaking the Si–Si back bond of (*Si)₂(*SiCl)SiCl, on Si(100)-(2×1), with one Cl on each dimer atom (doped with P)", "sort": "cleavage of a back bond", "process": "chemical etching, by neutral molecules or atoms in a vacuum, with no ions, light or solvent", "equation": "(*Si)₂(*SiCl)SiCl + HCl(g) → (*Si)(*SiCl)SiCl₂ + *SiH", "notation": "A star marks an atom that is bound to the rest of the solid, a dot a dangling bond, and (g) one molecule or atom in the gas.", "surface": "Si(100)-(2×1), with one Cl on each dimer atom. P took the place of one Si atom below the surface, two bonds from the reacting atom. The cell is neutral.", "molecules": ["HCl, hydrogen chloride"], "series": [{"series": "A molecule breaks one of a surface atom's bonds (the proton's relay: none; the surface: Si(100)-(2×1), with one Cl on each dimer atom; the site: 1; the bond: to *Si (a back bond); the atom's end groups: Cl; the atom's bonds to the solid: 3; the dopant: P)", "what_changes": "the etchant", "here": "HCl"}, {"series": "A molecule breaks one of a surface atom's bonds (the etchant: HCl; the proton's relay: none; the surface: Si(100)-(2×1), with one Cl on each dimer atom; the site: 1; the atom's end groups: Cl; the atom's bonds to the solid: 3; the dopant: P; the kind of bond: one to the solid)", "what_changes": "the bond", "here": "to *Si (a back bond)"}, {"series": "A molecule breaks one of a surface atom's bonds (the etchant: HCl; the proton's relay: none; the surface: Si(100)-(2×1), with one Cl on each dimer atom; the site: 1; the bond: to *Si (a back bond); the atom's end groups: Cl; the atom's bonds to the solid: 3)", "what_changes": "the dopant", "here": "P"}, {"series": "A molecule breaks one of a surface atom's bonds (the etchant: HX; the proton's relay: none; the surface: Si(100)-(2×1), with one X on each dimer atom; the site: 1; the bond: to *Si (a back bond); the atom's end groups: X; the atom's bonds to the solid: 3; the dopant: P)", "what_changes": "the halogen X", "here": "Cl"}], "method": {"slab": "The slab was cut from the bulk crystal, with 7 atomic layers and an H-capped back. The lowest 2 layers and their H are held. For this record DFT relaxed all but the 32 held atoms of the slab's 80 (Si₅₅PH₁₆Cl₈), in a periodic cell of 10.87 by 10.87 Å at 90° (1.18 nm²) that is 27.5 Å high. The cell's sides and the held atoms' places were set beforehand, with our DFT code, another plane-wave PAW code.", "dft": "Plane-wave PAW DFT in VASP 6.6.1, with a cutoff of 500 eV, a 2×2 mesh of k-points shifted from Γ by 0.5 and 0.5 of a step, Gaussian smearing of 0.01 eV and a dipole correction. Each gas is one molecule in a box, at the same cutoff. The PAW datasets are VASP's Cl_h, H_GW, P_h and Si, whose projectors are applied in real space on slabs. Structures were converged on r²SCAN+rVV10's own forces, to 0.03 eV/Å unless a doubt says otherwise, by our optimiser, in which a learned potential only chooses the next point. Each energy is then a single point from a fresh start, with its total moment held at a whole number. Where a closed shell on a slab had orbitals that polarise easily, or a narrow gap, a start with opposed moments was tried too, and a triplet if that won, if the gap was narrow or, in r²SCAN+rVV10, if one atom had filled and empty levels close together. A molecule with a small gap was tried at other total moments. Other methods began from r²SCAN+rVV10's moments, and on a slab kept an open shell's total. The lowest state is given, and that search can miss a lower one. The values in HSE06-D3(BJ), rev-vdW-DF2 and RPBE are such single points on r²SCAN+rVV10's structures, and not those methods' own minima or saddles. RPBE has no dispersion term, so can put a state that dispersion binds, as it does a large adsorbed molecule, far too high. Short launches in RPBE start each run, seed its spins, and print the charges of r²SCAN+rVV10's orbitals, which they then hold still. Their energies and forces, of which VASP can warn, aren't used. HSE06's exact exchange is on VASP's coarser grid (PRECFOCK = Fast), which by an estimate puts about 1% of such cases off by 0.02 to 0.05 eV, or over 10% of a small value.", "search": "Paths were searched with the potential PET-MAD (PET-MAD-S 1.6, learned from r²SCAN without spin), with D3(BJ) added. From 2 choices of reacting atoms it relaxed 99 poses with the bonds half made, tried to climb from 9 of them to saddles, and drove the bonds from 26 other starts, and found 2 paths, repeats included. 4 of the lowest paths were then tried in DFT. The record gives one that runs downhill from the gas if there is one, and otherwise the lowest, preferring those without side reactions. Each saddle has a negative curvature in DFT, and was followed down on both sides. A lower path, or another reaction altogether, may exist. Any barrier between the gas and the path's start wasn't searched for in DFT. Beside those counts, a second search from 24 new starts, with another learned potential, offered DFT two further paths. The path that is given came from it. The lowest product was also sought by a second search, from new starts.", "zero_point_terms": "They are harmonic, from the vibrations of 10 atoms at and around the reacting bonds, with all the others held. DFT's are from central differences of 0.03 Å, which soften the turning of an X–H, so that a free H₂'s or HF's reads up to about 200i cm⁻¹. "}, "known_errors": ["Where 17 saddles from the same search were set against experiments, mostly for small molecules on silicon and metals, r²SCAN+rVV10's energy from the gas was off by 0.38 eV on average (70% of their mean size), and too low in 16. Against seven measured activation energies of eliminations from silanes, halodisilanes and germanes in the gas, r²SCAN+rVV10 with zero-point terms was off by 0.18 eV on average (8%), and missed our mark on the changes between like reactions (0.28 eV off, or about 100% of their mean size). On those molecules ωB97M-V (7%) and CCSD(T) (5%) met our marks. The highest step of one atom's removal didn't predict the measured activation energies of eight whole etches of Si and SiO₂, and missed our mark. Three of those, all by halogens or their atoms, had a stage for which no path to a stable product was found, and the other five were off by 0.8 eV on average (about 80%). These checks, and any counts of repeated searches, are from calculations in our DFT code, another code. The quickest 26 of 28 steps that were searched afresh in both codes had the same sort of outcome, though in one a search found only a part of the path. Their r²SCAN+rVV10 barriers and other energies differed by a mean 0.018 eV (under 2%), and by at most 0.05 eV but for two reaction energies (0.13 and 0.28 eV), whose searches probably found different products. The other 2 weren't compared.", "In a random 44 steps with a whole barrier, a harder search from another seed moved that by a mean 0.04 eV (3%), and lowered no highest saddle by over 0.05 eV, but in two it found only a barrier 0.3 or 0.5 eV (5 or 48%) higher. Of eight with a partial or stray path, it lowered one by 1.05 eV (75% of those barriers' mean). Of 11 with no barrier, it gave a saddle in one. ", "Energies are electronic ones, extrapolated to no smearing, with no zero-point, thermal or entropy terms and no spin–orbit coupling. They hold for this slab and coverage, and the slab's size wasn't varied for this case.", "One dopant atom in so small a slab is very heavy doping (about 2% of its Si atoms), with no depletion layer. Where its carrier leaves the band for the reacting site, the k-mesh is coarse: in our DFT code a finer one lowered two such barriers on B-doped Si by 0.09 eV (6%). "], "doubts": ["Some of these results are doubtful; see the notes after them."], "reacting_bonds": {"mechanism_searched": "The reacting Si atom gains Cl, and the Si atom from which it parts gains H.", "site_and_mechanism": "directly", "bonds_to_form": ["Si49–Cl81", "Si48–H82"], "bonds_to_break": ["Cl81–H82", "Si49–Si48"]}, "outcome": "The path reached no stable product. The atoms had to be dragged into the product's bonding, and fell out of it when they were let go. Any saddle among the states only leads to an intermediate on the way. But a separate search did find a product that holds, to which no path is given.", "values": [{"quantity": "barrier", "definition": "The path reached no stable product, so the barrier is unknown.", "eV": null}, {"quantity": "adsorption energy", "definition": "The energy of the adsorbed complex less that of the reactants apart. It's negative where the gas binds, before it reacts. Only places near the reacting sites were searched.", "eV": {"r²SCAN+rVV10": -0.13, "HSE06-D3(BJ)": -0.13, "rev-vdW-DF2": -0.11, "RPBE": 0.06}, "agreement": "The slab's 3 methods with dispersion agree on the sign, and span 0.02 eV, or 15% of r²SCAN+rVV10's value. RPBE, without dispersion, has the opposite sign to r²SCAN+rVV10.", "zero_point_term_to_add_eV": {"r²SCAN+rVV10": 0.0}}, {"quantity": "reaction energy to the lowest product found"}], "notes": ["No rate is given, since the barrier or the vibrations that were calculated don't support one.", "HSE06-D3(BJ)'s values, and any that build on them, are less sure for the surface before the step, saddle 1 and the adsorbed complex, where r²SCAN+rVV10's gap is under 0.3 eV, since exact exchange on so few k-points can open a false gap."], "states": {"about": "All of these are r²SCAN+rVV10's, unless a key names another method. An atom's number is its place in the cell, and a bonded neighbour is any atom within about 1.3 times the sum of the covalent radii, which at a saddle can be a mere contact. Energies count from the surface before the step, with any arriving gas far away. An imaginary wavenumber is from DFT's curvature along a direction that the optimiser's model gave, so its size is roughly a lower limit. Stiff vibrations are the harmonic ones above 1300 cm⁻¹, of the atoms around the reacting bonds alone. An atom's moment is that within its Voronoi cell. A slab's gap and edges are those of the whole thin slab at its k-points, surface states and underside included, so they aren't the material's own. Those points omit Γ, so they can overstate even the slab's gap, and serve only to compare states. Where a molecule has no bound empty level, its LUMO is a state of its box. The dipole is the whole cell's, and is positive where its positive end is on top. Bader's charges are left out where their basins were doubtful, and on a slab with covalent bonds between like atoms, where their signs can mislead. Hirshfeld's are on another scale, and are usually several times smaller. ", "in_order": [{"state": "the surface before the step", "is": "a minimum", "lengths_Å": {"Si49–Si48": 2.34}, "bonded_neighbours_Å": {"Si48": "Si49 2.34, Si36 2.34, Si56 2.35, Si33 2.36", "Si49": "Cl73 2.06, Si48 2.34, Si41 2.36, Si52 2.40"}, "hirshfeld_charges_e": {"Si48": -0.02, "Si49": 0.09}, "moments_muB": {"cell": 1.0}, "gap_eV": {"r²SCAN+rVV10": 0.0, "HSE06-D3(BJ)": 0.0}, "dipole_e_Å": -0.63}, {"state": "the arriving gas", "is": "a molecule of HCl", "lengths_Å": {"Cl81–H82": 1.28}, "stiff_vibrations_per_cm": [2979], "bonded_neighbours_Å": {"Cl81": "H82 1.28", "H82": "Cl81 1.28"}, "hirshfeld_charges_e": {"Cl81": -0.11, "H82": 0.11}, "homo_lumo_gap_eV": {"r²SCAN+rVV10": 7.79, "HSE06-D3(BJ)": 8.3}}, {"state": "the adsorbed complex", "is": "a minimum off the path, the lowest that was found with the gas whole, which may lie at another site", "energy_eV": -0.13, "lengths_Å": {"Cl81–H82": 1.28, "Cl81–Cl73": 3.72, "Cl81–Cl74": 3.75}, "stiff_vibrations_per_cm": [2957], "bonded_neighbours_Å": {"Cl73": "Si49 2.06", "Cl74": "Si50 2.06", "Cl81": "H82 1.28", "H82": "Cl81 1.28"}, "hirshfeld_charges_e": {"Cl73": -0.09, "Cl74": -0.09, "Cl81": -0.1, "H82": 0.11}, "moments_muB": {"cell": 1.0}, "gap_eV": {"r²SCAN+rVV10": 0.0, "HSE06-D3(BJ)": 0.0}, "dipole_e_Å": -0.6}, {"state": "the path's start", "is": "a minimum", "energy_eV": 0.21, "lengths_Å": {"Si49–Cl81": 3.78, "Si48–H82": 3.36, "Cl81–H82": 1.3, "Si49–Si48": 2.35}}, {"state": "saddle 1", "is": "a saddle", "energy_eV": 1.4, "lengths_Å": {"Si49–Cl81": 2.94, "Si48–H82": 1.76, "Cl81–H82": 1.7, "Si49–Si48": 2.43}, "angles_deg": {"H82–Cl81–Si49": 50, "Si48–Si49–Cl81": 78, "Cl81–H82–Si48": 159, "Si49–Si48–H82": 62}, "imaginary_wavenumber_per_cm": 902, "bonded_neighbours_Å": {"Si48": "H82 1.76, Si56 2.36, Si36 2.41, Si33 2.42, Si49 2.43", "Si49": "Cl73 2.06, Si52 2.34, Si41 2.37, Si48 2.43", "Cl81": "none", "H82": "Si48 1.76"}, "hirshfeld_charges_e": {"Si48": -0.02, "Si49": 0.09, "Cl81": -0.09, "H82": -0.01}, "moments_muB": {"cell": 1.0, "H82": 0.14, "Si49": 0.13}, "gap_eV": {"r²SCAN+rVV10": 0.08, "HSE06-D3(BJ)": 0.3}, "dipole_e_Å": -0.77}, {"state": "intermediate 1", "is": "a minimum", "energy_eV": 0.31, "lengths_Å": {"Si49–Cl81": 3.32, "Si48–H82": 1.51, "Cl81–H82": 3.72, "Si49–Si48": 2.36}, "other_bonds_since_the_reactants": "Si41–Cl81 formed, and Si36–Si48 and P37–Si41 parted"}, {"state": "saddle 2", "is": "a saddle", "energy_eV": 0.61, "lengths_Å": {"Si49–Cl81": 3.3, "Si48–H82": 1.51, "Cl81–H82": 3.36, "Si49–Si48": 2.95}, "angles_deg": {"H82–Cl81–Si49": 36, "Si48–Si49–Cl81": 99, "Cl81–H82–Si48": 154, "Si49–Si48–H82": 42}, "imaginary_wavenumber_per_cm": 219, "stiff_vibrations_per_cm": [2009], "bonded_neighbours_Å": {"Si48": "H82 1.51, Si56 2.34, Si33 2.35, Si36 2.37", "Si49": "Cl73 2.05, Si52 2.31, Si41 2.33", "Cl81": "Si41 2.13", "H82": "Si48 1.51"}, "hirshfeld_charges_e": {"Si48": 0.05, "Si49": 0.11, "Cl81": -0.09, "H82": -0.07}, "moments_muB": {"cell": 1.0, "Si49": 0.39}, "gap_eV": {"r²SCAN+rVV10": 0.32, "HSE06-D3(BJ)": 0.58}, "dipole_e_Å": -0.72, "other_bonds_since_the_reactants": "Si41–Cl81 formed, and P37–Si41 parted"}, {"state": "intermediate 2", "is": "a minimum", "energy_eV": 0.49, "lengths_Å": {"Si49–Cl81": 3.27, "Si48–H82": 1.61, "Cl81–H82": 3.7, "Si49–Si48": 3.24}, "other_bonds_since_the_reactants": "Si41–Cl81 and Si49–H82 formed, and P37–Si41 parted"}, {"state": "the path's end", "is": "no minimum, but the point to which the atoms were dragged", "energy_eV": 0.96, "lengths_Å": {"Si49–Cl81": 2.65, "Si48–H82": 1.49, "Cl81–H82": 3.05, "Si49–Si48": 3.7}, "other_bonds_since_the_reactants": "Si41–Cl81 formed"}]}, "structures": {"about": "Positions in Å of the reacting groups and the atoms that hold them, with the vacuum along +z. The minima and saddles are r²SCAN+rVV10's. The slab is periodic in its plane, so two bonded atoms may be printed a cell apart.", "the path's start": "Si33 0.00 5.44 12.53; Si36 2.69 2.74 12.26; Si41 4.15 6.69 13.61; Si48 1.42 4.02 13.81; Si49 3.32 4.88 14.88; Si52 4.97 3.16 14.79; Si56 0.53 2.11 14.88; Cl73 3.27 5.41 16.87; Cl81 0.01 5.59 16.57; H82 -0.12 4.31 16.78", "saddle 1": "Si33 0.01 5.44 12.48; Si36 2.70 2.77 12.31; Si41 4.13 6.64 13.75; Si48 1.42 4.08 13.88; Si49 3.49 4.72 14.99; Si52 5.11 3.05 14.81; Si56 0.50 2.20 14.97; Cl73 3.29 4.81 17.03; Cl81 1.79 7.07 15.46; H82 1.40 5.52 14.89", "saddle 2": "Si33 -0.07 5.45 12.36; Si36 2.76 2.82 12.31; Si41 3.91 7.01 14.31; Si48 1.24 4.01 13.69; Si49 3.67 4.84 15.13; Si52 5.15 3.09 14.85; Si56 0.42 2.19 14.92; Cl73 3.01 4.75 17.07; Cl81 2.81 7.93 15.90; H82 1.63 5.00 14.76"}, "notes_on_the_results": {"doubts": ["By intermediate 1, Si36–Si48 and P37–Si41 parted too. The equation doesn't show that, and the energies include it.", "Another proposed path, which might be lower, came to nothing in DFT. A fragment took another site first.", "In the surface before the step, the path's start and the adsorbed complex the slab has no gap over its k-points, as where a carrier spreads through it, so its total moment is only the one that was imposed. "]}, "run_times": ["r²SCAN+rVV10 relaxation in VASP, with the learned potential PET-MAD choosing the steps (80 atoms): 880 s on 16 vCPUs (Intel Xeon).", "r²SCAN+rVV10 single point in VASP, after a rough start in RPBE, 14 runs (80 to 82 atoms): 383 to 983 s each on 32 vCPUs (AMD EPYC, Intel Xeon).", "search for the step's paths with the learned potential PET-MAD and D3(BJ) (82 atoms): 4,397 s on 16 vCPUs (AMD EPYC).", "starts for a second search with the learned potential PET-MAD and D3(BJ) (82 atoms): 182 s on 8 vCPUs (AMD EPYC).", "searches for saddles and their ends with a learned potential, and not DFT (82 atoms): 43 s on one shared H100.", "single points on a second search's paths with the learned potential PET-MAD and D3(BJ) (82 atoms): 92 s on 4 vCPUs (AMD EPYC).", "r²SCAN+rVV10 relaxation in VASP, with the learned potential PET-MAD choosing the steps, 7 runs (80 to 82 atoms): 534 to 1,683 s each on 32 vCPUs (AMD EPYC, Intel Xeon).", "r²SCAN+rVV10 relaxation of a molecule in VASP, with the learned potential PET-MAD choosing the steps (2 atoms): 57 s on 8 vCPUs (AMD EPYC).", "r²SCAN+rVV10 single point of a molecule in VASP, after a rough start in RPBE (2 atoms): 91 s on 8 vCPUs (AMD EPYC).", "r²SCAN+rVV10 search for saddles and their ends in VASP, with the learned potential PET-MAD choosing the steps (82 atoms): 53,460 s on 32 vCPUs (AMD EPYC).", "search for the lowest product with the learned potential PET-MAD and D3(BJ) (82 atoms): 185 s on 16 vCPUs (AMD EPYC).", "first guesses at the step's saddles with the learned potential PET-MAD and D3(BJ) (82 atoms): 249 s on 16 vCPUs (AMD EPYC).", "relaxations with a learned potential, and not DFT (82 atoms): 30 s on one shared H100.", "checks of the proposed structures with the learned potential PET-MAD and D3(BJ) (82 atoms): 22 s on 8 vCPUs (Intel Xeon).", "rev-vdW-DF2 single point in VASP, after a rough start in RPBE, 5 runs (80 to 82 atoms): 306 to 388 s each on 32 vCPUs (AMD EPYC, Intel Xeon).", "RPBE single point in VASP, after a rough start in RPBE, 5 runs (80 to 82 atoms): 239 to 300 s each on 32 vCPUs (AMD EPYC, Intel Xeon).", "HSE06-D3(BJ) single point in VASP, after a rough start in RPBE, 5 runs (80 to 82 atoms): 2,020 to 4,189 s each on 32 vCPUs (AMD EPYC, Intel Xeon).", "rev-vdW-DF2 single point of a molecule in VASP, after a rough start in RPBE (2 atoms): 48 s on 8 vCPUs (AMD EPYC).", "RPBE single point of a molecule in VASP, after a rough start in RPBE (2 atoms): 26 s on 8 vCPUs (AMD EPYC).", "HSE06-D3(BJ) single point of a molecule in VASP, after a rough start in RPBE (2 atoms): 37 s on 8 vCPUs (AMD EPYC).", "r²SCAN+rVV10 force constants by finite differences in VASP, 4 runs (80 to 82 atoms): 6,605 to 14,633 s each on 32 vCPUs (AMD EPYC, Intel Xeon).", "r²SCAN+rVV10 force constants by finite differences in VASP (2 atoms): 359 s on 8 vCPUs (AMD EPYC)."]}